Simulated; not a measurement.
{"material": "amorphous SiO₂/largely crystalline HfO₂ with an oxide layer of Tc, at 10.9×10¹⁴ cations/cm²", "family": "thinner and thicker dipole layers between amorphous silica and largely crystalline hafnia", "design": {"dopant": "Tc", "codopant": null, "share": 50, "cations": 12}, "added_cations_1e14_per_cm2": {"Tc": 10.88}, "method": "Learned potentials made this structure. NEP89 quenched the two films, and PET-MAD relaxed them, and then, with every mass set to 25 u, melted the middle of the stack at 5000 K, held it at 3200 K for 4.5 ps, cooled it to 1400 K in 9 ps and then to 100 K, and relaxed it. r²SCAN at 500 eV (PAW, Γ point, dipole correction) then relaxed it for up to 12 steps, towards 0.12 eV/Å. Atoms tagged 0 stayed where the potentials put them, and those tagged 2 moved as one body. The undoped stacks' and crystalline oxides' values were calculated beforehand in the DFT code, with the same PAW files. A threshold shift is the vacuum step of a blank, which is the same stack with a layer of HfO₂, less this stack's. In trials with Tc alone, at eight cations a cell, no chain of bonds joined the silica to the hafnia in 8 of 11 cells. The shift of such a cell is that of two separate faces with the oxide between them, and not of a bonded gate stack. The blank's layer has as many cations as this one. What HSE06 adds to the blank is taken from a blank with eight. No cell was tested for whether bonds still join the silica to the hafnia.", "check_against_measurements": "At this dose the method failed its check. With La, Al and Y, mean shifts from the blank were 0.37 V off, where predicting no shift gives 0.29, though the three came out in the measured order. From the stack with no layer, which wasn't the check's zero, they were 0.20 V off. The measured values were interpolated or scaled from other doses, and the other elements and quantities are unchecked at this one. No measured shift was compared for Tc.", "limits": "There is no silicon channel, gate metal or fixed charge, and the layer was put at the interface by hand. The potentials have no explicit long-range electrostatics. PET-MAD's energies favour large dipoles more than r²SCAN's do, so it probably exaggerates differences between layers. The slab's free faces can set its gap. The melt's height is fixed by an assumed volume for each oxide, which the added thickness mostly repeats.", "note": "This is one small glass. Its step scatters from glass to glass by 0.6 to 1.2 V, depending on the layer, so only the mean of many is a prediction. A state's shares are as the DFT code divides it among the atoms, and another division would give other shares.", "zero_of_the_shifts": "The blank only adds HfO₂ to HfO₂, which should shift nothing, yet its vacuum step lies 0.41 ± 0.05 V from that of the stack with no layer, for an unknown cause. So the zero of these shifts is unsure by about that much, and those from the blank were mostly more negative than the measured ones.", "left_out_of_the_mean_because": "the gap was under 0.2 eV", "r2SCAN": {"vacuum_step_hafnia_less_silica_eV": 0.529, "slab_gap_eV": 0.024, "highest_filled_state_shares": {"O": 0.96, "Si": 0.0, "Hf": 0.04, "Tc": 0.0}, "lowest_empty_state_shares": {"O": 0.45, "Si": 0.02, "Hf": 0.0, "Tc": 0.53}, "threshold_shift_V": -0.623, "largest_force_left_eV_per_angstrom": 0.488, "dopants": {"Tc": {"effective_coordination_number": 3.84, "oxygen_bond_angstrom": 1.714, "share_of_its_oxygens_on_Si": 0.16, "share_of_its_oxygens_on_Hf": 0.29}}, "Si_O_Si_bridges": 44, "oxygens_on_one_Si": 8, "O_O_bonds": 0}, "structure_from_the_learned_potentials": {"cell_angstrom": [10.5, 10.5, 35.0], "elements": "O O O O Si O O Si O O O Si O O Si O O Si O O O O O O O O O O Si O Si O Si O O Si O Si O O O O Si O Si O O Si O O Si Si Si O O Si O O O O O Si Si O Si Si O Si Si Si O O O O O O O O O O O Hf Hf O Hf Hf O O O O O O O O O O O O O Hf O Hf O Hf O O O Hf O O O O Hf O O O O O Hf O Hf O Hf Hf Hf Hf Hf Hf Hf Hf O O O Hf Hf O O Hf O O O Hf O Hf O O O O O Tc O O O O Tc O O O O O O O O O Tc O O O O O O O Tc O Tc O O Tc O Tc Tc O O O Tc Tc O O O O O O O O O Tc O Tc", "tags": "101111010100111100110011010010011000100010010101010101110000000101001001112111112221212111222121222222121211122211112212112111112122122222221112111111111111111111111111111111111111111111111111111111", "positions_angstrom": [[1.139, 1.787, 9.848], [8.316, 8.392, 5.282], [2.654, 3.649, 10.879], [1.548, 7.565, 13.571], [1.747, 8.084, 15.111], [6.819, 1.757, 15.614], [6.318, 6.711, 5.103], [1.544, 2.518, 11.246], [1.421, 1.264, 5.357], [6.305, 0.469, 10.121], [6.534, 1.057, 5.782], [5.37, 5.598, 5.795], [3.855, 10.023, 9.977], [4.264, 4.976, 9.332], [9.016, 7.524, 10.688], [8.779, 7.303, 23.662], [9.181, 1.003, 5.423], [1.27, 0.757, 8.654], [7.204, 9.848, 12.313], [8.597, 1.402, 11.093], [0.269, 9.429, 5.558], [5.67, 9.144, 5.59], [6.197, 3.997, 13.87], [3.283, 7.544, 8.841], [2.613, 5.385, 7.398], [5.308, 3.91, 11.382], [7.86, 4.992, 7.959], [8.038, 2.604, 7.14], [4.163, 3.648, 10.256], [3.978, 0.631, 5.558], [2.709, 4.539, 6.014], [9.308, 6.211, 9.843], [2.749, 8.839, 9.721], [3.137, 3.019, 6.311], [5.168, 0.045, 7.855], [8.206, 8.943, 8.182], [1.439, 9.687, 9.194], [0.126, 0.5, 5.941], [1.202, 4.577, 5.422], [2.591, 0.856, 7.727], [0.109, 3.049, 11.826], [9.595, 8.329, 7.604], [6.825, 8.054, 5.865], [7.873, 7.113, 11.819], [2.78, 1.459, 6.226], [4.431, 2.186, 9.528], [8.992, 4.563, 5.62], [6.456, 3.406, 12.394], [10.44, 6.802, 5.629], [7.969, 3.795, 11.918], [10.389, 5.257, 6.102], [1.165, 8.424, 12.235], [3.793, 6.082, 8.239], [8.329, 8.715, 9.794], [9.309, 3.59, 9.663], [7.147, 0.756, 11.455], [3.939, 5.173, 5.126], [8.042, 10.459, 7.617], [7.034, 8.044, 7.494], [0.086, 0.824, 7.553], [4.993, 6.322, 7.196], [9.786, 8.22, 5.988], [7.77, 4.099, 6.61], [5.343, 8.01, 10.982], [9.235, 4.966, 8.829], [4.88, 0.605, 9.343], [6.305, 4.276, 5.951], [5.329, 0.082, 6.232], [9.133, 2.958, 11.139], [7.97, 1.132, 6.505], [10.423, 5.112, 7.737], [2.356, 8.214, 11.168], [7.938, 2.674, 20.176], [9.697, 3.457, 26.23], [5.694, 7.069, 29.842], [7.164, 4.818, 21.45], [4.68, 3.593, 26.273], [5.395, 4.845, 23.721], [5.918, 0.308, 24.077], [5.895, 9.186, 15.813], [8.456, 1.817, 28.08], [1.736, 8.814, 29.469], [4.323, 0.066, 28.369], [4.475, 4.877, 20.739], [9.57, 3.567, 28.369], [9.129, 5.113, 25.367], [5.735, 5.312, 27.886], [4.832, 2.072, 21.313], [2.263, 0.482, 22.762], [9.63, 6.906, 26.255], [8.136, 7.063, 29.895], [2.884, 0.065, 29.893], [3.208, 5.316, 28.081], [0.783, 7.231, 16.086], [0.443, 7.067, 29.841], [2.355, 3.284, 21.876], [5.694, 3.565, 29.844], [0.486, 8.813, 27.884], [2.884, 3.565, 29.897], [1.736, 5.315, 29.469], [8.135, 0.064, 29.893], [6.988, 8.814, 29.47], [3.946, 5.783, 18.025], [1.737, 1.813, 29.469], [2.847, 5.071, 25.476], [0.485, 5.316, 27.883], [9.441, 0.212, 26.151], [5.324, 5.421, 25.728], [4.557, 7.182, 26.238], [3.207, 1.816, 28.08], [8.458, 8.814, 28.08], [8.456, 5.316, 28.079], [7.027, 6.081, 23.197], [7.48, 2.21, 22.746], [3.177, 0.436, 19.718], [9.864, 1.419, 23.875], [8.135, 3.566, 29.896], [5.734, 1.807, 27.887], [5.416, 8.874, 25.338], [0.484, 1.806, 27.885], [4.345, 0.492, 22.82], [1.418, 2.805, 24.388], [6.987, 1.813, 29.471], [9.292, 8.73, 25.631], [5.332, 1.804, 25.658], [1.86, 9.54, 24.144], [0.401, 1.781, 25.69], [0.93, 2.129, 22.542], [4.322, 3.566, 28.373], [8.018, 0.726, 24.358], [2.884, 7.065, 29.894], [5.735, 8.813, 27.886], [4.582, 0.065, 26.278], [9.573, 0.066, 28.368], [6.987, 5.315, 29.471], [3.207, 8.815, 28.079], [0.444, 3.567, 29.839], [4.322, 7.067, 28.37], [5.694, 0.066, 29.842], [0.443, 0.065, 29.841], [2.98, 5.754, 22.945], [4.129, 3.804, 22.411], [7.466, 9.32, 25.274], [9.573, 7.066, 28.367], [10.332, 9.154, 24.024], [0.326, 1.097, 20.818], [9.906, 3.451, 21.784], [3.275, 7.928, 15.666], [1.48, 1.756, 14.82], [4.372, 1.616, 19.562], [0.415, 5.506, 24.186], [9.661, 8.768, 21.254], [3.654, 0.157, 14.045], [7.849, 10.097, 22.4], [3.353, 5.774, 19.605], [9.956, 6.174, 21.566], [4.315, 2.251, 23.837], [4.385, 2.956, 15.875], [4.805, 8.435, 18.173], [8.443, 4.61, 23.593], [0.748, 9.678, 18.679], [1.344, 7.768, 22.639], [7.244, 2.096, 25.463], [7.228, 5.757, 25.469], [2.052, 6.04, 24.363], [5.778, 7.645, 13.656], [8.83, 7.3, 17.652], [9.918, 4.874, 17.044], [1.182, 1.857, 18.169], [1.8, 5.124, 19.608], [5.34, 9.816, 21.362], [10.28, 7.958, 11.545], [4.449, 9.026, 16.648], [3.75, 0.043, 16.84], [2.022, 0.504, 13.875], [2.269, 1.565, 12.304], [3.774, 2.944, 18.739], [10.111, 7.622, 22.39], [8.706, 6.349, 15.083], [8.171, 3.378, 21.673], [0.247, 0.756, 19.037], [1.413, 9.668, 15.111], [1.666, 0.219, 25.613], [7.488, 9.542, 19.67], [6.01, 3.225, 15.568], [6.979, 9.196, 21.211], [6.37, 1.782, 12.43], [0.954, 9.978, 12.647], [5.692, 1.007, 18.726], [3.872, 9.324, 23.957], [6.649, 4.253, 16.731], [5.878, 7.486, 23.978], [9.157, 0.924, 18.506], [3.24, 7.363, 20.157], [2.053, 7.604, 25.114], [9.652, 6.428, 16.478], [7.016, 7.473, 21.469], [6.44, 8.167, 12.227]]}, "structure_after_r2SCAN": {"cell_angstrom": [10.5, 10.5, 35.0], "elements": "O O O O Si O O Si O O O Si O O Si O O Si O O O O O O O O O O Si O Si O Si O O Si O Si O O O O Si O Si O O Si O O Si Si Si O O Si O O O O O Si Si O Si Si O Si Si Si O O O O O O O O O O O Hf Hf O Hf Hf O O O O O O O O O O O O O Hf O Hf O Hf O O O Hf O O O O Hf O O O O O Hf O Hf O Hf Hf Hf Hf Hf Hf Hf Hf O O O Hf Hf O O Hf O O O Hf O Hf O O O O O Tc O O O O Tc O O O O O O O O O Tc O O O O O O O Tc O Tc O O Tc O Tc Tc O O O Tc Tc O O O O O O O O O Tc O Tc", "tags": "101111010100111100110011010010011000100010010101010101110000000101001001112111112221212111222121222222121211122211112212112111112122122222221112111111111111111111111111111111111111111111111111111111", "positions_angstrom": [[1.127, 1.768, 9.856], [8.316, 8.392, 5.282], [2.63, 3.663, 10.803], [1.458, 7.654, 13.556], [1.687, 8.176, 15.086], [6.253, 2.323, 16.04], [6.318, 6.711, 5.103], [1.52, 2.555, 11.231], [1.421, 1.264, 5.357], [6.267, 0.478, 10.19], [6.534, 1.057, 5.782], [5.37, 5.598, 5.795], [3.844, 10.009, 9.965], [4.285, 4.958, 9.299], [8.962, 7.526, 10.694], [8.352, 7.038, 23.651], [9.181, 1.003, 5.423], [1.27, 0.757, 8.654], [7.317, 9.868, 12.347], [8.582, 1.427, 11.091], [0.269, 9.429, 5.558], [5.67, 9.144, 5.59], [6.138, 4.135, 13.809], [3.29, 7.538, 8.84], [2.613, 5.385, 7.398], [5.29, 3.862, 11.35], [7.86, 4.992, 7.959], [8.038, 2.604, 7.14], [4.154, 3.633, 10.223], [3.978, 0.631, 5.558], [2.709, 4.539, 6.014], [9.288, 6.215, 9.843], [2.736, 8.831, 9.715], [3.137, 3.019, 6.311], [5.168, 0.045, 7.855], [8.206, 8.943, 8.182], [1.438, 9.681, 9.161], [0.126, 0.5, 5.941], [1.202, 4.577, 5.422], [2.591, 0.856, 7.727], [0.09, 3.098, 11.793], [9.595, 8.329, 7.604], [6.825, 8.054, 5.865], [7.796, 7.118, 11.789], [2.78, 1.459, 6.226], [4.407, 2.172, 9.489], [8.992, 4.563, 5.62], [6.437, 3.433, 12.398], [10.44, 6.802, 5.629], [7.941, 3.827, 11.891], [10.389, 5.257, 6.102], [1.111, 8.483, 12.201], [3.793, 6.082, 8.239], [8.299, 8.72, 9.782], [9.296, 3.586, 9.643], [7.148, 0.772, 11.506], [3.939, 5.173, 5.126], [8.042, 10.459, 7.617], [7.034, 8.044, 7.494], [0.086, 0.824, 7.553], [4.993, 6.322, 7.196], [9.786, 8.22, 5.988], [7.77, 4.099, 6.61], [5.203, 8.111, 11.387], [9.235, 4.966, 8.829], [4.875, 0.596, 9.355], [6.305, 4.276, 5.951], [5.329, 0.082, 6.232], [9.107, 2.984, 11.132], [7.97, 1.132, 6.505], [10.423, 5.112, 7.737], [2.297, 8.206, 11.14], [7.574, 2.393, 20.11], [9.291, 3.171, 26.21], [5.29, 6.781, 29.813], [6.735, 4.514, 21.428], [4.269, 3.312, 26.25], [4.997, 4.55, 23.698], [5.504, 0.053, 24.018], [5.724, 9.597, 15.796], [8.053, 1.53, 28.051], [1.333, 8.526, 29.439], [3.919, -0.222, 28.34], [4.048, 4.675, 20.727], [9.167, 3.28, 28.34], [8.716, 4.825, 25.342], [5.331, 5.024, 27.857], [4.502, 1.885, 21.295], [1.847, 0.199, 22.708], [9.191, 6.633, 26.239], [7.732, 6.776, 29.865], [2.481, -0.223, 29.864], [2.804, 5.028, 28.052], [0.765, 7.354, 16.113], [0.04, 6.779, 29.811], [1.945, 3.008, 21.818], [5.29, 3.277, 29.815], [0.083, 8.526, 27.854], [2.481, 3.277, 29.867], [1.332, 5.027, 29.439], [7.732, -0.223, 29.864], [6.585, 8.526, 29.441], [3.57, 5.864, 18.143], [1.333, 1.525, 29.44], [2.431, 4.804, 25.483], [0.081, 5.028, 27.853], [9.031, -0.092, 26.114], [4.908, 5.144, 25.689], [4.156, 6.909, 26.218], [2.804, 1.529, 28.051], [8.055, 8.527, 28.05], [8.052, 5.028, 28.049], [6.625, 5.783, 23.162], [7.1, 1.917, 22.696], [2.869, 0.264, 19.762], [9.452, 1.141, 23.839], [7.732, 3.279, 29.867], [5.331, 1.519, 27.857], [5.001, 8.591, 25.272], [0.08, 1.518, 27.855], [3.933, 0.246, 22.767], [1.018, 2.514, 24.351], [6.584, 1.526, 29.441], [8.854, 8.432, 25.557], [4.906, 1.527, 25.612], [1.467, 9.262, 24.084], [-0.014, 1.498, 25.638], [0.534, 1.843, 22.502], [3.918, 3.279, 28.344], [7.596, 0.472, 24.327], [2.481, 6.777, 29.865], [5.332, 8.525, 27.857], [4.179, -0.22, 26.25], [9.169, -0.222, 28.338], [6.584, 5.027, 29.442], [2.804, 8.527, 28.05], [0.041, 3.279, 29.809], [3.919, 6.779, 28.34], [5.291, -0.222, 29.813], [0.04, -0.222, 29.811], [2.588, 5.45, 22.94], [3.698, 3.56, 22.396], [7.034, 9.048, 25.229], [9.169, 6.778, 28.338], [9.95, 8.839, 23.966], [-0.04, 0.819, 20.726], [9.503, 3.158, 21.775], [3.247, 8.09, 15.521], [1.012, 1.88, 14.678], [4.075, 1.432, 19.546], [0.018, 5.236, 24.217], [9.307, 8.466, 21.22], [3.434, 0.567, 14.326], [7.51, 9.794, 22.387], [3.094, 5.874, 19.768], [9.493, 5.864, 21.6], [3.867, 1.977, 23.803], [3.952, 3.747, 15.654], [4.748, 8.381, 18.04], [8.043, 4.331, 23.568], [0.616, 9.339, 18.714], [0.969, 7.43, 22.608], [6.824, 1.825, 25.439], [6.811, 5.444, 25.453], [1.658, 5.772, 24.358], [6.066, 7.726, 13.973], [8.748, 7.491, 17.586], [9.553, 5.074, 16.627], [0.89, 1.523, 18.089], [1.45, 5.55, 19.876], [5.0, 9.617, 21.31], [10.221, 8.01, 11.529], [4.333, 9.169, 16.626], [3.432, 0.034, 16.992], [1.816, 0.646, 13.918], [2.244, 1.66, 12.34], [3.518, 2.752, 18.678], [9.727, 7.328, 22.375], [8.731, 7.023, 14.881], [7.777, 3.086, 21.617], [-0.009, 0.393, 18.977], [1.271, 9.767, 15.061], [1.255, -0.069, 25.552], [7.153, 9.277, 19.654], [5.625, 3.802, 15.586], [6.612, 8.949, 21.186], [6.398, 1.808, 12.496], [0.966, 10.053, 12.565], [5.425, 0.785, 18.772], [3.483, 9.074, 23.893], [6.214, 5.028, 16.569], [5.456, 7.168, 23.96], [8.918, 0.417, 18.372], [3.393, 7.395, 20.415], [1.688, 7.344, 25.095], [9.533, 6.717, 16.336], [6.621, 7.231, 21.453], [6.476, 8.211, 12.445]]}, "run_times": ["melt and quench of 2 cells with the learned potential PET-MAD, 64 runs (198 atoms): 2,517 to 8,341 s each on 4 vCPUs (AMD EPYC, Intel Xeon).", "r²SCAN relaxation, 91 runs (198 atoms): 390 to 1,770 s each on 16 vCPUs (AMD EPYC, Intel Xeon).", "HSE06 single point (198 atoms): 1,706 s on 16 vCPUs (AMD EPYC).", "r²SCAN relaxation, 2 runs (198 atoms): 1,779 to 1,845 s each on 16 vCPUs (AMD EPYC, Intel Xeon)."]}